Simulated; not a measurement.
{"formula": "MnCoAs", "space_group": "Pnma", "property": "electric field gradients and quadrupole couplings", "method": {"name": "r²SCAN", "program": "dft", "known_error": "In our tests on 74 crystals, none a known magnet or with a U, 83 quadrupole couplings lay typically 10% from the measured ones, but small ones can be far off, and in four salts with nearly degenerate d orbitals Fe's Mössbauer splittings were mostly 1.6 to 3 times too large."}, "notes": ["The gradients are for atoms at rest. Vzz is the tensor's principal value of largest size. A coupling is the size of eQVzz/h, for the isotope's tabulated quadrupole moment Q (Stone, IAEA, INDC(NDS)-0833, 2021).", "The gradients are those of the magnetic state, whose order, uneven filling of the orbitals or slight distortion can give a site a gradient or an asymmetry that the structure's symmetry forbids. Where it makes a site's atoms differ, the largest is given. An NQR line leaves out the hyperfine field of that order, which would split it.", "The remaining notes are on the crystal's structure and ground state.", "A real form can lie above another if it is made at high pressure or temperature. DFT can also misrank two forms, as r²SCAN puts rutile above anatase, and hcp Co above bcc.", "r²SCAN puts the magnetic metals Cr, Fe and Co too low in energy beside many of their compounds, so one that has been made can seem unstable, most of all where that element is among its competing phases.", "r²SCAN can give a metal moments that are too large, or that the real one lacks, and can choose the wrong order.", "r²SCAN's large moments on Mn made several metals' volumes over 5% too large in our tests."], "caution": "Some of these results are doubtful; see the notes after them.", "values": {"sites": {"Mn": {"Vzz_1e21_V_per_m2": -2.5, "asymmetry": 0.04, "isotope": "55Mn", "quadrupole_coupling_size_MHz": 20.0, "highest_NQR_line_MHz": 5.99}, "Co": {"Vzz_1e21_V_per_m2": 1.4, "asymmetry": 0.74, "isotope": "59Co", "quadrupole_coupling_size_MHz": 14.3, "highest_NQR_line_MHz": 2.88}, "As": {"Vzz_1e21_V_per_m2": 4.5, "asymmetry": 0.67, "Vzz_axis": "at 86° to its shortest bond (to Co)", "isotope": "75As", "quadrupole_coupling_size_MHz": 33.8, "highest_NQR_line_MHz": 18.2}}}, "structure": {"cell": {"a": 6.278, "b": 3.668, "c": 6.921}, "sites": [["Mn", "4c", 0.0274, 0.25, 0.1745], ["Co", "4c", 0.1374, 0.25, 0.5628], ["As", "4c", 0.264, 0.25, 0.8757]], "relaxed_in": "r²SCAN", "starting_structure": "a calculated one from the Materials Project"}, "ground_state": {"method": "r²SCAN", "program": "dft", "energy_above_hull_meV_per_atom": 37, "magnetic_order": "ferrimagnetic"}, "notes_on_the_results": {"notes": ["By Löwdin's projections, As's p orbital along the axis of Vzz holds 1.34 electrons, and the two across it 1.36 each on average. These counts move charge from anions to cations, so they compare only between sites with like neighbours, and to about 0.03 electron. In our tests an imbalance of under 0.2 electron followed the gradient poorly.", "At Mn and Co, a coarser mesh of k-points may change the gradient by up to a quarter, or by 0.04 × 10²¹ V/m² where it is small.", "The remaining notes are on the crystal's structure and ground state.", "The crystal lies 37 meV per atom above another structure of this formula, one built by analogy in space group P4/nmm."]}, "run_times": {"this_property": ["r²SCAN single point with electric field gradients, 2 runs (12 atoms, spin-polarised): 50 s (588 k-points) and 1.7 min (1,176 k-points) on 16 vCPUs (AMD EPYC).", "r²SCAN single point (12 atoms, 588 k-points, spin-polarised): 53 s on 16 vCPUs (AMD EPYC).", "Together these used 54 vCPU-minutes."]}}